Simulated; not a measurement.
{"formula": "Ag3Mg(AsO4)2", "space_group": "P1", "property": "band gap", "method": {"name": "HSE06, without phonons or spin–orbit coupling", "program": "dft", "known_error": "We have no test on such magnets, and in our tests on 44 magnetic insulators of 3d metals HSE06 missed the measured gap by 0.7 eV on average."}, "notes": ["The least direct gap is taken within one spin.", "Coordinates of k are in the reciprocal axes of the conventional cell.", "The remaining notes are on the crystal's structure and ground state.", "r²SCAN can choose the wrong magnetic order, or give one to a crystal that really has none."], "caution": "The crystal's structure or ground state is in some doubt; see the notes after the results.", "structure": {"cell": {"a": 5.633, "b": 5.649, "c": 6.537, "alpha": 88.43, "beta": 86.71, "gamma": 90.24}, "sites": [["Ag", "1a", 0, 0, 0], ["Ag", "1a", 0.2817, 0.2473, 0.544], ["Ag", "1a", 0.5424, 0.745, 0.81], ["Mg", "1a", 0.4688, 0.728, 0.317], ["As", "1a", -0.0038, 0.7974, 0.505], ["As", "1a", 0.5211, 0.2515, 0.0442], ["O", "1a", 0.147, 0.93, 0.292], ["O", "1a", 0.2422, 0.6538, 0.5843], ["O", "1a", 0.3397, 0.1239, 0.8721], ["O", "1a", 0.364, 0.4156, 0.2152], ["O", "1a", 0.639, 1.0033, 0.1591], ["O", "1a", 0.7337, 0.4165, 0.9244], ["O", "1a", 0.7664, 0.6322, 0.4446], ["O", "1a", 0.9035, 1.0019, 0.6764]], "relaxed_in": "r²SCAN", "starting_structure": "a calculated one from the Materials Project"}, "values": {"band_gap_eV": 1.3, "gap_type": "indirect, but nearly direct", "valence_top_at": "zone-boundary point k = (0.5, 0.5, 0.5)", "conduction_bottom_at": "zone-boundary point k = (0.5, −0.5, 0)", "least_direct_gap_eV": 1.32, "least_direct_gap_at": "zone-boundary point k = (0.5, −0.5, 0)", "sizes_of_the_largest_moments_within_atomic_spheres_μB": {"Ag": 0.5, "O": 0.12}}, "ground_state": {"method": "r²SCAN", "program": "dft", "energy_above_hull_meV_per_atom": 112, "band_gap_eV": 0.35, "magnetic_order": "ferromagnetic", "kind_of_order_is_decided_in_this_method": false}, "notes_on_the_results": {"notes": ["Both edges belong to the minority spin.", "The remaining notes are on the crystal's structure and ground state.", "The crystal's relaxation moved far from the starting structure.", "Learned potentials relaxed some other structures of this formula and put them higher, and DFT didn't calculate them, so one may still be lower.", "The magnetic order is undecided, since the lowest states are too close to rank with confidence.", "The gap depends on the order: in r²SCAN and on the same k-points, another state, with opposed spins and no net moment, has a gap that is 0.08 eV wider."]}, "run_times": {"this_property": ["HSE06 single point with band energies (14 atoms, 36 k-points, bands at 9 k-points, spin-polarised): 66 s on 16 vCPUs (AMD EPYC)."]}}